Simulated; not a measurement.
{"formula": "SrCa3Mn2O8", "space_group": "P4mm", "property": "magnetic ground state among collinear orders", "method": {"name": "r²SCAN+U (U = 1.7 eV on Mn)", "program": "dft", "known_error": "On oxides and halides with a U in our tests, it told rightly whether a magnet has a net moment or is an antiferromagnet in 158 of 184, missed measured ordered moments by 0.3 μB on average, and gave an order to 10 of 11 that really have none. Its competing phases and elements may have used one too. Put on one zero, their energies agreed within 0.13 meV per atom in nine of ten, but about one magnetic run in fifty ended in another state."}, "notes": ["The moments are spins alone, and a site's is that within a sphere whose radius is about 0.4 of its atom's shortest bond.", "A label such as Mn1 counts that element's sites, in the structure's order.", "In our tests on oxides, the gap in r²SCAN with a U missed measured ones by 0.5 eV on average, and was about as often too wide as too narrow."], "caution": "Some of these results are doubtful; see the notes after them.", "values": {"magnetic_order": "antiferromagnetic", "kind_of_order_is_decided_in_this_method": true, "net_moment_μB_per_formula_unit": 0.0, "site_moments_μB": {"Mn1": [2.49, -2.49], "Mn2": [2.49, -2.49]}, "list_of_orders": [{"order": "the ground state's order (spins opposed in all of the Mn1–Mn1 pairs at 3.73 Å, all of the Mn2–Mn2 pairs at 3.73 Å and half of the Mn1–Mn2 pairs at 6.42 Å)", "energy_meV_per_magnetic_atom": -64}, {"order": "spins opposed in half of the Mn1–Mn1 pairs at 3.73 Å, all of the Mn2–Mn2 pairs at 3.73 Å and half of the Mn1–Mn2 pairs at 6.42 Å", "energy_meV_per_magnetic_atom": -52}, {"order": "spins opposed in all of the Mn1–Mn1 pairs at 3.73 Å, half of the Mn2–Mn2 pairs at 3.73 Å and half of the Mn1–Mn2 pairs at 6.42 Å", "energy_meV_per_magnetic_atom": -50}, {"order": "parallel spins", "energy_meV_per_magnetic_atom": 0}]}, "structure": {"cell": {"a": 3.717, "c": 11.996}, "sites": [["Sr", "1a", 0, 0, 0], ["Ca", "1a", 0, 0, 0.2929], ["Ca", "1b", 0.5, 0.5, 0.4995], ["Ca", "1b", 0.5, 0.5, 0.786], ["Mn", "1a", 0, 0, 0.6413], ["Mn", "1b", 0.5, 0.5, 0.1516], ["O", "1a", 0, 0, 0.4817], ["O", "1a", 0, 0, 0.8003], ["O", "1b", 0.5, 0.5, 0.3108], ["O", "1b", 0.5, 0.5, 0.9857], ["O", "2c", 0.5, 0, 0.1535], ["O", "2c", 0.5, 0, 0.6422]], "relaxed_in": "r²SCAN+U (U = 1.7 eV on Mn)", "starting_structure": "a calculated one from the Materials Project"}, "ground_state": {"method": "r²SCAN+U", "program": "dft", "energy_above_hull_meV_per_atom": 14}, "notes_on_the_results": {"notes": ["By their coarse meshes of k-points, the list's energies can be several meV off.", "Spins are opposed in all of the Mn1–Mn1 pairs at 3.72 Å and in all of the Mn2–Mn2 pairs at 3.72 Å. The spins form alternating (110) layers, 2.6 Å apart. The pairs that O bridges at over 140° are Mn–O–Mn at 3.72 Å (179°), all opposed.", "This is the lowest state found from 15 collinear starts. The list's distances and energies, per Mn, are from rougher runs with fewer k-points, on the structure relaxed from parallel spins. With the two compared states relaxed and with the full k-points, this state lies 66 meV per Mn below parallel spins. The list leaves out further states, from −38 up."]}}